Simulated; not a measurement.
{"material": "amorphous Ge₁₅S₆₈Te₁₇", "family": "selector and phase-change alloys", "design": {"base": "S", "second": "Te", "second_percent": 17, "third": "Ge", "third_percent": 15, "fourth": null, "fourth_percent": 0}, "nominal_atomic_percent": {"Ge": 15.0, "S": 68.0, "Te": 17.0}, "method": "One cell of this glass, which learned potentials quenched from the melt and DFT then relaxed. One cell's values scatter about the glass's. The melts were cooled under a load, which was chosen to bring six trial glasses near their measured densities. So fast a quench leaves more disorder than a real glass has, and the composition may really crystallise or unmix. VASP then calculated the cells in r²SCAN+rVV10 at one k-point, without spin. A cell counts as relaxed if no force is over 0.15 eV/Å. A learned potential proposes how the ions follow a strain or a field, and directions in which it slides are pinned. That can leave one cell's modulus a fifth too high. The moduli are Voigt's averages, an upper bound. Neighbours are counted within 0.4 Å of the sum of their covalent radii but not across four-membered rings, and their means are over the atoms. The mean bond length averages each kind of bond's median. The formation energy is from the elements' crystals and molecules, whose runs had their own cutoff and k-meshes, with no correction. The electrons' responses are plain r²SCAN's. The spectrum is of independent electrons on a finer mesh, with the empty bands raised by HSE06's shift. Tauc's line is fitted where α is 100,000 to 400,000 per cm. The index is at 1550 nm, from that spectrum alone. The index leaves out the defects' absorption, below the Tauc gap or under 0.25 eV in r²SCAN. A nearly gapless cell's index can be a fifth from the others'.", "check_against_measurements": {"summary": "Against measurements on chalcogenide films and glasses, this method's mean error, and its root-mean-square error in a change, were: density 3% low and 4% (32 cases, and 1 with no value); Young's modulus 14% low and 20% (32 cases); index 7% high and 11% (18 cases); dielectric constant κ 4% high and 24% (8 cases, and 2 with no value); Tauc gap 22% low and 29% (27 cases). Over amorphous materials of all sorts, they were 1% high and 2% for 50 bond lengths, and 1% high and 13% for 53 coordination numbers. Between like materials the Tauc gap did no better than predicting no change. There were too few cases to judge dielectric constant κ. No formation energy or thermal conductivity was compared.", "properties": {"density": {"bar": "met", "least_change_taken_as_resolved": "10%"}, "Young's modulus": {"bar": "missed, with an error in a change of 20%, against a bar of 13% and 44% for predicting no change", "least_change_taken_as_resolved": "22%"}, "refractive index": {"bar": "missed, with an error in a change of 11%, against a bar of 3.5% and 22% for predicting no change", "least_change_taken_as_resolved": "13%"}, "mean bond length": {"bar": "missed, with an error in a change of 2.7% among films, against a bar of 2% and 22% for predicting no change", "least_change_taken_as_resolved": "4%"}, "mean coordination number": {"bar": "missed, with an error in a change of 13% (15% among films), against a bar of 10% and 69% for predicting no change", "least_change_taken_as_resolved": "17%"}}, "failed": {"Tauc gap, between like materials": "an error in a change of 29%, against a bar of 9% and 24% for predicting no change"}}, "atoms_in_the_cell": {"Ge": 15, "S": 68, "Te": 17}, "density_g_per_cm3": 3.11, "youngs_modulus_gpa": 10.01, "mean_coordination": 2.32, "mean_bond_length_angstrom": 2.275, "formation_energy_ev_per_atom": -0.069, "static_dielectric_constant": 7.625, "refractive_index": 2.421, "tauc_gap_ev": 1.608, "bulk_modulus_gpa": 7.538, "shear_modulus_gpa": 3.914, "electronic_dielectric_constant": 5.733, "hse06_gap_between_levels_at_gamma_ev": 1.509, "failures": [], "structure_from_the_learned_potential": {"cubic_cell_side_angstrom": 14.191, "positions_angstrom": {"Ge": [[10.304, 6.123, 4.203], [0.834, 11.03, 3.276], [9.777, 0.051, 0.653], [9.918, 1.289, 3.852], [12.66, 3.65, 4.76], [11.795, 13.564, 5.908], [11.92, 4.595, 1.567], [0.257, 9.88, 14.132], [7.127, 4.498, 9.124], [9.086, 6.84, 7.336], [5.101, 1.823, 9.327], [4.825, 12.712, 7.739], [11.563, 12.484, 8.559], [12.513, 4.644, 12.416], [10.428, 4.764, 9.78]], "S": [[0.943, 5.868, 9.775], [11.032, 6.326, 8.319], [9.015, 12.286, 10.738], [0.03, 3.163, 6.337], [2.033, 0.805, 13.864], [2.851, 1.687, 9.414], [1.845, 12.854, 2.654], [8.829, 9.04, 4.834], [12.612, 6.681, 1.311], [7.265, 6.651, 8.616], [12.707, 11.812, 10.326], [13.478, 3.405, 2.71], [3.525, 10.768, 10.218], [1.531, 7.955, 7.406], [11.175, 1.108, 2.038], [0.057, 0.798, 14.002], [10.219, 9.172, 10.109], [1.3, 9.341, 1.851], [8.728, 12.601, 1.757], [8.312, 1.467, 13.854], [11.132, 13.231, 13.352], [12.164, 11.504, 6.645], [7.438, 7.028, 13.675], [0.408, 7.99, 12.886], [6.146, 14.097, 8.893], [0.511, 11.753, 12.932], [12.241, 10.012, 0.35], [6.134, 2.346, 11.252], [9.65, 10.313, 11.591], [5.898, 13.708, 4.835], [11.888, 0.419, 7.89], [11.448, 3.415, 13.927], [6.426, 10.114, 9.016], [6.312, 4.398, 11.213], [1.541, 10.456, 5.293], [0.503, 4.589, 13.044], [3.379, 3.724, 4.42], [6.196, 11.013, 7.177], [12.336, 5.823, 5.104], [2.822, 5.024, 10.127], [8.601, 5.632, 5.536], [4.605, 9.222, 9.36], [10.781, 2.644, 5.408], [10.396, 8.325, 3.719], [12.294, 3.67, 10.386], [13.35, 0.12, 4.417], [6.465, 0.658, 0.09], [9.902, 4.796, 2.465], [9.344, 12.064, 8.787], [12.784, 11.058, 3.458], [13.804, 1.174, 11.97], [2.897, 11.956, 8.654], [3.69, 9.424, 13.615], [9.005, 3.312, 8.884], [7.889, 1.92, 3.207], [9.823, 13.502, 4.898], [6.547, 7.675, 11.991], [5.568, 6.605, 3.774], [11.468, 6.616, 12.11], [4.114, 13.603, 5.817], [0.836, 6.019, 7.757], [8.578, 11.416, 0.096], [9.677, 5.69, 11.67], [2.55, 3.134, 10.856], [5.526, 3.526, 7.927], [5.925, 13.664, 12.712], [9.416, 9.003, 6.797], [12.36, 11.673, 1.545]], "Te": [[6.733, 1.809, 5.309], [11.394, 0.723, 11.69], [4.03, 7.503, 12.318], [2.694, 12.737, 12.8], [0.771, 6.366, 0.51], [1.837, 5.774, 4.225], [4.543, 8.007, 2.076], [4.099, 12.034, 1.574], [0.882, 0.982, 5.818], [0.039, 8.548, 5.543], [7.072, 8.776, 1.189], [3.911, 7.008, 5.517], [5.286, 10.468, 3.512], [2.488, 1.757, 3.507], [12.732, 9.474, 9.782], [3.99, 5.561, 0.066], [6.213, 11.241, 13.575]]}}, "structure_relaxed_by_dft": {"cubic_cell_side_angstrom": 14.267, "positions_angstrom": {"Ge": [[10.337, 6.136, 4.253], [0.801, 11.06, 3.46], [9.868, 0.094, 0.709], [10.016, 1.292, 3.968], [12.671, 3.681, 4.916], [11.893, 13.599, 6.04], [11.985, 4.555, 1.673], [0.372, 9.691, 0.158], [7.186, 4.591, 9.209], [9.158, 6.897, 7.416], [5.151, 1.917, 9.273], [4.904, 12.88, 7.629], [11.715, 12.473, 8.709], [12.516, 4.629, 12.614], [10.461, 4.836, 9.935]], "S": [[0.971, 5.785, 9.889], [11.095, 6.378, 8.435], [9.231, 12.356, 11.008], [14.128, 3.124, 6.514], [2.106, 0.446, 13.759], [2.901, 1.808, 9.353], [1.772, 12.969, 2.922], [8.827, 9.029, 4.894], [12.783, 6.539, 1.323], [7.371, 6.762, 8.763], [12.901, 11.491, 10.328], [13.466, 3.316, 2.886], [3.634, 10.774, 10.023], [1.659, 7.941, 7.606], [11.265, 1.086, 2.143], [0.129, 0.807, 13.94], [10.165, 9.16, 10.326], [1.365, 9.323, 2.149], [8.768, 12.696, 1.733], [8.433, 1.465, 13.86], [11.41, 13.338, 13.654], [12.053, 11.477, 6.737], [7.032, 6.944, 13.444], [0.654, 7.855, 13.196], [6.238, 0.033, 8.734], [0.383, 11.549, 13.135], [12.398, 9.784, 0.544], [6.182, 2.353, 11.227], [9.939, 10.354, 11.839], [6.038, 13.749, 4.82], [12.084, 0.327, 8.041], [11.459, 3.367, 14.109], [6.545, 10.25, 8.807], [6.284, 4.408, 11.262], [1.477, 10.607, 5.537], [0.473, 4.507, 13.014], [3.147, 3.945, 3.95], [6.373, 11.275, 7.018], [12.355, 5.884, 5.173], [2.882, 5.069, 10.317], [8.644, 5.67, 5.637], [4.743, 9.323, 9.08], [10.777, 2.678, 5.549], [10.377, 8.343, 3.745], [12.294, 3.723, 10.54], [13.361, 0.089, 4.524], [6.581, 0.724, 0.04], [9.941, 4.764, 2.554], [9.473, 12.123, 9.054], [12.828, 11.023, 3.609], [13.752, 1.479, 12.116], [3.005, 12.066, 8.529], [3.687, 9.626, 13.91], [9.048, 3.385, 9.0], [7.982, 1.918, 3.266], [9.872, 13.615, 5.065], [6.143, 7.842, 11.841], [5.653, 6.919, 3.842], [11.503, 6.631, 12.332], [4.179, 13.689, 5.667], [0.969, 5.983, 7.876], [8.609, 11.527, 0.061], [9.707, 5.777, 11.821], [2.67, 3.135, 10.922], [5.613, 3.652, 7.919], [6.052, 13.749, 12.775], [9.483, 9.054, 6.831], [12.397, 11.502, 1.653]], "Te": [[6.836, 1.752, 5.339], [11.536, 0.285, 11.646], [3.713, 7.847, 12.339], [2.394, 12.591, 12.486], [1.048, 5.939, 0.656], [1.882, 6.028, 4.324], [4.501, 8.174, 2.001], [3.856, 12.303, 1.733], [0.93, 1.158, 5.587], [0.11, 8.63, 5.825], [7.075, 8.561, 0.953], [4.038, 7.245, 5.596], [5.058, 10.583, 3.446], [2.635, 3.341, 1.683], [12.614, 9.262, 9.574], [3.855, 5.304, 0.027], [6.249, 11.412, 13.674]]}}, "run_times": ["melt and quench on a learned NEP in LAMMPS, and an anneal on PET-MAD-S 1.6, 6 runs (100 atoms): 1,044 to 1,214 s each on 4 vCPUs (AMD EPYC).", "r²SCAN+rVV10 relaxation in VASP, 6 runs (100 atoms): 752 to 1,993 s each on 16 vCPUs (AMD EPYC, Intel Xeon).", "r²SCAN response to a field in VASP, 3 runs (100 atoms): 1,267 to 2,350 s each on 16 vCPUs (AMD EPYC, Intel Xeon).", "r²SCAN+rVV10 force constants in VASP, 3 runs (100 atoms): 550 to 746 s each on 16 vCPUs (AMD EPYC).", "r²SCAN+rVV10 elastic constants in VASP, 5 runs (100 atoms): 1,075 to 2,177 s each on 16 vCPUs (AMD EPYC).", "HSE06 levels in VASP, 4 runs (100 atoms): 177 to 268 s each on 16 vCPUs (AMD EPYC, Intel Xeon).", "r²SCAN optical spectrum in VASP, 4 runs (100 atoms): 528 to 980 s each on 16 vCPUs (AMD EPYC).", "r²SCAN response to a field in VASP, with no result: 156 s on 16 vCPUs (AMD EPYC)."]}